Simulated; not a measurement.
{"formula": "IrIn3", "space_group": "Pnma", "property": "core-level shift in X-ray photoemission", "of": {"line": "Ir 4f", "reference": "iridium, in space group 225"}, "method": {"name": "r²SCAN without spin–orbit coupling, with a core electron lifted to the Fermi level on one atom in a supercell of 32 atoms, and the valence electrons relaxed (ΔSCF). Our own script subtracts the reference crystal's result", "program": "VASP 6.6.1", "known_error": "In our tests on 43 lines of metals it missed the measured shifts by 0.3 eV on average, and Pd's and Pt's in intermetallics were about 0.6 too high."}, "notes": ["A positive shift is a higher binding energy than the reference's. The initial-state part is from the level's depth in the ground state, and the screening part is positive where the hole is screened less well than in the reference. Satellites, vibrations and surfaces are left out.", "The level's depth is from the crystal's own cell, and the screening part from two runs of the supercell with the same settings, with the hole and without. There the hole's atom is a species of its own, and the others may have softer PAW files.", "The reference was calculated at its measured structure."], "values": {"binding_energy_from_the_fermi_level_eV": 59.91, "binding_energy_shift_eV": -0.89, "initial_state_part_eV": -1.16, "screening_part_eV": 0.27, "counted_from": "the Fermi level", "reference_counted_from": "the Fermi level"}, "structure": {"cell": {"a": 7.494, "b": 8.349, "c": 5.345}, "sites": [["Ir", "4c", 0.1281, 0.25, 0.0624], ["In", "4c", 0.4914, 0.25, 0.918], ["In", "8d", 0.1686, 0.5537, 0.8634]], "relaxed_in": "r²SCAN", "starting_structure": "a calculated one from the Materials Project"}, "ground_state": {"method": "r²SCAN", "program": "our DFT code", "energy_above_hull_meV_per_atom": 0, "magnetic_order": "none"}, "run_times": {"this_property": ["VASP, r²SCAN ground state with its core levels, 2 runs: 13 s (1 atom, 24×24×24 k-mesh) and 12 min (16 atoms, 280 k-points) on 16 vCPUs (AMD EPYC).", "VASP, r²SCAN ΔSCF core-level binding energy from a ground state and a core-hole run, 2 runs: 4.0 min (27 atoms, 4×4×4 k-mesh) and 7.1 min (32 atoms, 45 k-points) on 16 vCPUs.", "Together these used 6.3 vCPU-hours.", "Its runs, timed or not, include those on its reference."]}}